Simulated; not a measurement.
{"property": "binding energies and charge levels of a defect pair", "host": "zinc-blende GaAs", "formula": "GaAs", "space_group": "F-43m", "defect": "N on a site of As next to S on a site of As", "symbol": "N_As–S_As", "method": "The defects' values and the gaps are calculated by DFT, and not measured. The main ones are the hybrid HSE06's, with r²SCAN's beside them where those were obtained. The program is the DFT code, a plane-wave PAW code, at 420 eV, with one mean-value k-point in each supercell. In every functional the cell is held at r²SCAN's lattice, and the host's sites and the distances between them are r²SCAN's. At each charge r²SCAN relaxed many starts in the small cell (sites, bonds made or broken, spins and random moves), and the best of those in the main cell. HSE06 then relaxed the best few at the charges that might be stable, with further starts where a carrier might settle on one atom. In the main cell the lowest states' energies add r²SCAN's change from that k-point to a 2×2×2 mesh. Charged cells have Kumagai and Oba's correction (Phys. Rev. B 89, 195205), by our own code, with the static permittivity. Band edges are the perfect crystal's in the same functional, a hybrid's from a coarse mesh plus r²SCAN's change to a fine one, and they aren't shifted to the measured gap. As a check of the size, r²SCAN's lowest structures were relaxed again in the large cell. There is no spin–orbit coupling, dispersion term or vibrational energy. Each run's spin is collinear and fixed. Open shells with no net spin were tried only on dangling bonds in a covalent crystal, or where some moments had turned over by themselves. Holes on separate anions were mostly tried only with parallel spins, so their net spin is undecided.", "known_error": "Against 60 measured levels of pairs, most of them in Si and none a deep one in an oxide, this method's HSE06 missed by 0.09 eV on average and by at most 0.42, so close levels or spins may be in the wrong order, and 14 of the 60 came out metastable or at or beyond a band's edge. Against 18 measured binding energies HSE06 missed by 0.21 eV on average and by at most 0.74, nearly always binding too strongly. Other functionals' values weren't checked against measurements. Levels in wide-gap oxides and nitrides are probably less sure, since they move with the share of exact exchange. The large cell moved about 95% of r²SCAN's levels and bindings by 0.09 eV or less, though it tends to move a layered host's further. Searching 61 defects again, with three times the random moves, found a lower state in HSE06 for 5 of them, by 0.2 to 0.5 eV, and at 7 of 183 stable charges.", "definitions": "The two parts are nearest neighbours of their kinds of site, and an interstitial lies beside its partner or on an atom beside it. A binding energy is the separate parts' energy less the pair's, so it's positive where they attract. At a fixed charge the parts share it in the cheapest way that their counted states allow, which may leave a hole (h⁺) or an electron (e⁻) to the crystal. At a given Fermi level each has its own stable charge, and electrons come and go at that level. A neutral defect is the lowest of its neutral state and its charged ones with their carriers given to the crystal, at the band's edge or self-trapped. Each charge has the lowest sites, shape and spin that were found for it, so a level may join states on unlike sites. Levels are thermodynamic. Stable charges, structures and unlabelled values are HSE06's. A level at or just beyond an edge is of a localised state, and may lie inside the real gap, above all where HSE06's is too narrow. Another functional's values are for the same charges, from its own valence band, and may lie outside its own gap. They're left out where no such state was obtained in it, or its lowest isn't counted. A state isn't counted if a carrier has over 30% of its weight spread on the far half of the atoms, so shallow, hydrogen-like levels are missing, and such a donor or acceptor shows as charged across the gap. Nor is one in which the host breaks down at an extreme charge, by joining its anions with more holes than the parts bring or by further atoms leaving their sites, though most that have a milder charge's shape do count, as do most pairs with v_O at +2. Such states weren't searched in full. A state's energy is its cell's less the perfect cell's, with its electrons exchanged at the valence band's top and no reservoir for its atoms. Its nearest atoms are in Å from its middle. An atom's moment is the spin in its share of the cell, which can be a neighbour's dangling bond's. A small v is a vacancy.", "notes_with_values_in_HSE06_unless_they_name_another_method": ["Some of these results are doubtful; see the notes after them."], "band_gap_eV": {"HSE06": 1.35, "r2SCAN": 0.96}, "binding_energies": {"at_fixed_charge": [{"reaction": "N_As(0) + S_As(+1) → N_As–S_As(+1)", "binding_eV": {"HSE06": 0.0, "r2SCAN": 0.0, "r2SCAN_in_the_large_cell": 0.0}}, {"reaction": "N_As(0) + S_As(+1) + 2 e⁻ → N_As–S_As(-1)", "binding_eV": {"HSE06": 0.1}}], "by_fermi_level_in_HSE06": [{"fermi_level": "the valence band's top", "reaction": "N_As(0) + S_As(+1) → N_As–S_As(+1)", "binding_eV": {"HSE06": 0.0}}, {"fermi_level": "mid-gap", "reaction": "N_As(0) + S_As(+1) → N_As–S_As(+1)", "binding_eV": {"HSE06": 0.0}}, {"fermi_level": "the conduction band's bottom", "reaction": "N_As(0) + S_As(+1) + 2 e⁻ → N_As–S_As(-1)", "binding_eV": {"HSE06": 0.1}}], "between_neutral_defects_in_HSE06": {"binding_eV": {"HSE06": 0.0}, "with_their_carriers_in_the_crystal": ["N_As–S_As(+1)", "S_As(+1)"]}, "further_apart_in_r2SCAN": {"charge": 1, "about": "Some pairings beyond nearest neighbours, on the nearest pair's kinds of site, each relaxed once at its spin, with no search. A negative energy means that it's bound more strongly.", "pairings": [{"sites_apart_Å": 5.67, "energy_above_the_nearest_pair_eV": {"r2SCAN": -0.04}}]}}, "stable_charges_in_HSE06": [1, -1], "charge_transition_levels": [{"transition": "(+1/-1)", "above_valence_band_eV": {"HSE06": 1.3, "r2SCAN": 1.04, "r2SCAN_in_the_large_cell": 1.05}, "below_conduction_band_in_HSE06_eV": 0.05}], "levels_of_metastable_charges_between": [{"transition": "(0/-1)", "above_valence_band_eV": {"HSE06": 1.23, "r2SCAN": 1.0}, "below_conduction_band_in_HSE06_eV": 0.12}], "parts_alone": {"N_As": {"stable_charges_in_HSE06": [0], "charge_transition_levels": []}, "S_As": {"stable_charges_in_HSE06": [1], "charge_transition_levels": []}}, "states": [{"method": "HSE06, with r²SCAN's change to the finer mesh in its energy", "charge": 1, "stable_for_fermi_levels_eV": [0.0, 1.3], "net_spin_μB": 0, "structure": "One N lies on a 4-fold site of As, with 4 Ga at 2.02 to 2.10 Å. One S lies on a 4-fold site of As, with 4 Ga at 2.45 to 2.62 Å. Those two atoms are 3.90 Å apart.", "energy_eV": {"HSE06": 8428.718}, "of_which_Kumagai_Oba_correction_eV": 0.026, "nearest_atoms": ["N -1.38 1.38 0.00", "S 1.38 -1.38 0.00", "Ga -0.25 0.25 1.25", "Ga -0.20 2.59 -1.19", "Ga -2.59 0.20 -1.19", "Ga -2.60 2.60 1.20", "Ga 0.03 -2.85 -1.42", "Ga 2.85 -0.03 -1.42", "Ga 2.85 -2.85 1.41"]}, {"method": "HSE06, with r²SCAN's change to the finer mesh in its energy", "charge": 0, "stable_for_fermi_levels_eV": null, "net_spin_μB": 1, "structure": "One N lies on a 4-fold site of As, with 4 Ga at 2.04 to 2.08 Å. One S lies on a 4-fold site of As, with 4 Ga at 2.41 to 2.73 Å. Those two atoms are 4.22 Å apart. Its largest moments, in μB, are 0.23 on Ga and 0.10 on N.", "energy_eV": {"HSE06": 8430.084}, "of_which_Kumagai_Oba_correction_eV": 0}, {"method": "HSE06, with r²SCAN's change to the finer mesh in its energy", "charge": -1, "stable_for_fermi_levels_eV": [1.3, 1.35], "net_spin_μB": 0, "structure": "One Ga lies between the sites, with 1 N at 1.89 Å, 3 Ga at 2.49 to 3.20 Å and 2 As at 2.63 Å. One N lies 0.77 Å from a 4-fold site of As, with 3 Ga at 1.88 to 1.89 Å. One S lies on a 4-fold site of As, with 3 Ga at 2.36 to 2.37 Å. A 4-fold site of Ga is empty, 1.37 Å from the Ga, 2.51 Å from the N and 2.57 Å from the S.", "energy_eV": {"HSE06": 8431.311}, "of_which_Kumagai_Oba_correction_eV": 0.153, "nearest_atoms": ["Ga -0.83 0.83 0.78", "N -0.93 0.93 -1.10", "S 1.62 -1.62 -0.59", "Ga -2.37 0.01 -1.90", "Ga -0.02 2.37 -1.90", "As 1.36 1.28 2.17", "As -1.28 -1.36 2.17", "Ga 2.97 -2.97 0.80", "Ga 0.22 -2.97 -1.94", "Ga 2.97 -0.21 -1.94", "Ga -2.56 2.56 1.21", "As -1.22 -1.58 -3.37", "As 1.58 1.22 -3.37"], "next_state_found": {"method": "HSE06, with r²SCAN's change to the finer mesh in its energy", "higher_by_eV": {"HSE06": 0.19}, "net_spin_μB": 0, "structure": "One N lies 0.42 Å from a 4-fold site of As, with 4 Ga at 1.95 to 2.21 Å. One S lies 0.34 Å from a 4-fold site of As, with 4 Ga at 2.34 to 2.83 Å. Those two atoms are 4.73 Å apart."}}], "search": {"charges_tried": [-3, -2, -1, 0, 1, 2, 3], "r2SCAN_relaxations_in_the_small_cell": 368, "r2SCAN_relaxations_in_the_main_cell": 28, "HSE06_relaxations": 9}, "host_crystal": {"lattice": "relaxed in r²SCAN", "primitive_cell_Å": ["2.8335 -2.8335 0.0000", "-2.8335 0.0000 -2.8333", "2.8335 2.8335 0.0000"], "atoms_Å": ["Ga 0.0000 0.0000 0.0000", "As 1.4167 -1.4167 -1.4167"], "static_permittivity_in_r2SCAN_xx_yy_zz": [13.6, 13.6, 13.6], "supercells": {"small": {"atoms": 64, "nearest_image_Å": 11.3}, "main": {"atoms": 216, "nearest_image_Å": 17.0, "matrix": [[3, 6, 3], [3, 0, 3], [3, 0, -3]], "k_point": [0.23, -0.23, -0.25]}, "large": {"atoms": 440, "nearest_image_Å": 23.7}}}, "notes_on_the_results": {"notes_with_values_in_HSE06_unless_they_name_another_method": ["N_As–S_As(-1) has more of the host's atoms off their sites than at +1, so its further carriers may be held by the rearranged host as much as by the defect."]}, "run_times": ["search of many r²SCAN relaxations, four at a time, in the small cell, 10 runs (64 atoms): 1,079 to 4,059 s each on 16 vCPUs (AMD EPYC, Intel Xeon).", "r²SCAN relaxation, in the main cell: 72 s on 32 vCPUs (AMD EPYC).", "r²SCAN relaxation, in the main cell, 29 runs: 7 to 21 s each on one H100.", "HSE06 band edges, in the primitive cell (2 atoms): 15 s on 32 vCPUs (AMD EPYC).", "r²SCAN band edges, in the primitive cell, 2 runs (2 atoms): 6 to 25 s each on 32 vCPUs (AMD EPYC).", "HSE06 relaxation, in the main cell, 10 runs: 16 to 65 s each on one H100.", "r²SCAN single point, in the main cell on 2×2×2 k-points: 273 s on 32 vCPUs (AMD EPYC).", "r²SCAN single point, in the main cell on 2×2×2 k-points, 11 runs: 11 to 22 s each on one H100.", "r²SCAN single point, in the main cell, 6 runs: 5 to 8 s each on one H100.", "r²SCAN relaxation, in the large cell, 3 runs: 14 to 19 s each on one H100."]}